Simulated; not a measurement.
{"formula": "CuCoO2", "space_group": "R-3m", "property": "relaxed structure and formation energy", "method": {"name": "r²SCAN+U (U = 2.3 eV on Co)", "program": "dft", "known_error": "On oxides and halides with a U in our tests, it missed measured formation enthalpies by 0.03 eV per atom and volumes by 1% on average. Its competing phases and elements may have used any of our builds. Put on one zero, their energies agreed within 0.13 meV per atom in nine of ten, but about one magnetic run in fifty ended in another state."}, "notes": ["A learned potential took the relaxation's first steps, and DFT finished it. No distortion of lower symmetry was looked for, except any that an order of spins or orbitals brings, so the crystal may be unstable against one.", "The hull is built from a list of measured and predicted phases of these elements, in the same method. Most of those were relaxed by a learned potential and then loosely by DFT, which in a few left the potential's cell as it was.", "The energies of the metals with a U, and of O₂, F₂ and Cl₂, each have a shift that is fitted to measured formation enthalpies.", "The formation energy is relative to fcc Cu, Co's fitted energy and O₂'s fitted energy.", "r²SCAN binds monovalent Cu in oxides too weakly against divalent Cu and the metal, by about 0.1 eV for each Cu atom in our test against measurement. So it makes Cu₂O unstable against CuO and Cu, though the real one is stable.", "r²SCAN+U puts Cu's and Ag's filled d levels too high, so such a compound's gap is typically 0.8 to 1.5 eV too narrow, and can close."], "caution": "Some of these results are doubtful; see the notes after them.", "values": {"formation_energy_eV_per_atom": -1.051, "energy_above_hull_meV_per_atom": 0, "band_gap_eV": 1.33, "gap_is_direct": false, "least_direct_gap_eV": 2.0, "density_g_per_cm3": 6.54, "volume_Å3_per_atom": 9.81, "magnetic_order": "none", "dimensions_of_bonding": 3, "is_polar": false, "nearest_neighbours_Å": {"Cu–O": 1.84, "Co–O": 1.91}, "neighbours": {"Cu": "2 O at 1.84 Å (180° apart) and 6 Cu at 2.84 Å", "Co": "6 O at 1.91 Å [CoO₆ octahedron, angles 84 to 96°]", "O": "1 Cu at 1.84 Å and 3 Co at 1.91 Å"}, "shortest_distances_of_other_pairs_Å": {"Co–Co": 2.84, "Cu–Co": 3.26}, "lowest_mixture_of_other_formulas": [{"formula": "Co3O4", "space_group": "Fd-3m", "share_of_atoms": 0.583, "formation_energy_eV_per_atom": -1.309, "structure_is_from": "the Materials Project"}, {"formula": "CuO", "space_group": "C2/c", "share_of_atoms": 0.333, "formation_energy_eV_per_atom": -0.845, "structure_is_from": "the Materials Project"}, {"formula": "Cu", "share_of_atoms": 0.083}], "energy_above_that_mixture_meV_per_atom": -6}, "measured": ["Measured: volume 10.05 Å³/atom (diffraction)."], "structure": {"cell": {"a": 2.837, "c": 16.889}, "sites": [["Cu", "3a", 0, 0, 0], ["Co", "3b", 0, 0, 0.5], ["O", "6c", 0, 0, 0.1088]], "relaxed_in": "r²SCAN+U (U = 2.3 eV on Co)", "before_relaxation": {"source": "a calculated one from the Materials Project", "space_group": "R-3m", "cell": {"a": 2.868, "c": 16.997}, "sites": [["Cu", "3a", 0, 0, 0], ["Co", "3b", 0, 0, 0.5], ["O", "6c", 0, 0, 0.109]]}}, "notes_on_the_results": {"notes": ["One compound that might be among its lowest competing phases, Cu₅Co₁₉O₃₂ (structure by analogy, space group R3m, with 56 atoms in its primitive cell), went uncalculated, so the energy above the hull may be too low.", "Through its 6 O, Co shares edges with 6 Co. That count leaves out Cu.", "Another structure of this formula, one built by analogy with a form of CuFeO₂, in space group P6_3/mmc, is level with the crystal, and has nearly the same volume.", "The relaxed crystal is itself among the listed phases, one from the Materials Project, and the Materials Project or the COD lists a sample in its space group.", "This is the lowest state found from five collinear starts. With the two compared states relaxed and with the full k-points, this state lies 613 meV per Co below parallel spins.", "Occupations of the d shells' natural orbitals, out of 1 for each spin, with U = 2.3 eV on Co: Co, 0.99 × 3, 0.33 × 2 in both spins.", "A run that starts from free atoms' orbitals, with high parallel spins, ends instead in another insulating state with moments of 3.0 μB. That lies 302 meV per atom above the lowest state that a search of the orbitals finds, with both on a starting guess that a learned potential had relaxed and DFT hadn't.", "The band gap is indirect, from a point near k = (0.33, 0.27, 1.5) to a point near k = (0, 0.32, 0.94). The least direct gap lies at a point near k = (0.01, 0.4, 0.93). Here k is in the reciprocal axes of the conventional cell."]}, "run_times": {"relaxation_and_ground_state": ["The learned potential PET-OMat, first guess at the structure, which DFT may not use (4 atoms): 15 s on 4 vCPUs (AMD EPYC).", "r²SCAN+U single point, 17 runs: from 6 s (4 atoms, 196 k-points, light settings) to 47 s (8 atoms, 200 k-points, spin-polarised, light settings) on 4 vCPUs (Intel Xeon), summing to 5.1 min.", "r²SCAN+U search for the lowest filling of the orbitals, 2 runs (4 atoms, spin-polarised, light settings): 35 s (64 k-points) and 1.8 min (50 k-points) on 4 vCPUs (Intel Xeon).", "r²SCAN+U relaxation, 2 runs (4 atoms): 8 s (256 k-points, 5 steps) and 2.6 min (1,024 k-points, spin-polarised, 11 steps) on 4 vCPUs (Intel Xeon).", "r²SCAN+U relaxation, 2 runs (4 atoms, spin-polarised): 17 s (882 k-points, 2 steps) and 35 s (980 k-points, 9 steps) on 16 vCPUs (Intel Xeon).", "r²SCAN+U single point with band energies, 4 runs (4 atoms, 1,323 k-points): from 12 s (bands at 15 k-points) to 16 s (bands at 158 k-points) on 4 vCPUs (Intel Xeon), summing to 55 s.", "Together these used 59 vCPU-minutes."]}}